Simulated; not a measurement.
{"series": "Defects on O's site in β-Ga2O3, at a charge of +1, as scatterers of heat", "what_changes": "the guest", "about": "These values are gathered from the members' own records, and the series may have further members that aren't given here. A pair of members is compared in the methods that have both. The methods disagree on it if two put it in opposite orders, each by more than any stated margin, and it's otherwise too close to tell if one is within that margin. Signs are counted likewise. A percentage is null where the mean size is within the margin. Agreement between methods doesn't show that they're right.", "quantities": [{"quantity": "the thermal resistivity that 1e20 defects per cm³ add at 300 K, in m K/kW", "methods_and_checks": ["Each value is from VASP's force constants in that method, our T-matrix for one defect, and phono3py's Boltzmann equation, with our own sum over the three lowest branches. HSE06 and PBEsol take part of their force constants from r²SCAN, so the three aren't independent. Scattering by free carriers is left out, and for dopants that give them the measured added resistivity is typically four times r²SCAN's. For other impurities r²SCAN's is typically off by a factor of 1.6, either way. Both missed our pass mark of 1.5. Defects nearly always lower the conductivity, so the tally of signs says little here."], "members": [{"member": "H", "note": "It's at 4i (0.4963, 0, 0.7561).", "r²SCAN": 5.33, "HSE06": 5.21, "PBEsol": 5.83}, {"member": "N", "note": "It's at 4i (0.4963, 0, 0.7561). In r²SCAN the guest has moved 0.6 Å off the site of the O that it replaces, so it isn't a plain substitution.", "r²SCAN": 6.08, "HSE06": 6.02, "PBEsol": 6.78}, {"member": "F", "note": "It's at 4i (0.1647, 0, 0.6094).", "r²SCAN": 3.17, "HSE06": 3.41, "PBEsol": 3.41}, {"member": "P", "note": "It's at 4i (0.4963, 0, 0.7561). In r²SCAN the guest has moved 0.6 Å off the site of the O that it replaces, so it isn't a plain substitution.", "r²SCAN": 12.9, "HSE06": 13.2, "PBEsol": 14.1}, {"member": "Cl", "note": "It's at 4i (0.1647, 0, 0.6094).", "r²SCAN": 6.13, "HSE06": 6.14, "PBEsol": 6.67}, {"member": "As", "note": "It's at 4i (0.4963, 0, 0.7561).", "r²SCAN": 17.0, "HSE06": 17.2, "PBEsol": 18.8}, {"member": "Br", "note": "It's at 4i (0.1647, 0, 0.6094).", "r²SCAN": 11.7, "HSE06": 11.5, "PBEsol": 12.7}], "agreement": {"all methods": {"on_each_member's_sign": {"agree": 7, "disagree": 0}, "on_each_pair's_order": {"agree": 20, "disagree": 1}}, "HSE06 against r²SCAN": {"on_each_member's_sign": {"agree": 7, "disagree": 0}, "on_each_pair's_order": {"agree": 21, "disagree": 0}, "mean_difference": 0.0529, "mean_absolute_difference_as_percent_of_the_mean_size": 1.8, "mean_absolute_difference_in_changes_between_members_as_percent_of_their_mean_size": 4.0}, "PBEsol against r²SCAN": {"on_each_member's_sign": {"agree": 7, "disagree": 0}, "on_each_pair's_order": {"agree": 20, "disagree": 1}, "mean_difference": 0.854, "mean_absolute_difference_as_percent_of_the_mean_size": 9.6, "mean_absolute_difference_in_changes_between_members_as_percent_of_their_mean_size": 10.5}}}, {"quantity": "the fall in the conductivity, as a mean over directions, at 300 K with 1e20 defects per cm³, in per cent", "methods_and_checks": ["Each value is from VASP's force constants in that method, our T-matrix for one defect, and phono3py's Boltzmann equation, with our own sum over the three lowest branches. HSE06 and PBEsol take part of their force constants from r²SCAN, so the three aren't independent. Scattering by free carriers is left out, and for dopants that give them the measured added resistivity is typically four times r²SCAN's. For other impurities r²SCAN's is typically off by a factor of 1.6, either way. Both missed our pass mark of 1.5. Defects nearly always lower the conductivity, so the tally of signs says little here."], "members": [{"member": "H", "note": "It's at 4i (0.4963, 0, 0.7561).", "r²SCAN": 9.2, "HSE06": 7.9, "PBEsol": 9.1}, {"member": "N", "note": "It's at 4i (0.4963, 0, 0.7561). In r²SCAN the guest has moved 0.6 Å off the site of the O that it replaces, so it isn't a plain substitution.", "r²SCAN": 10.4, "HSE06": 9.0, "PBEsol": 10.4}, {"member": "F", "note": "It's at 4i (0.1647, 0, 0.6094).", "r²SCAN": 5.7, "HSE06": 5.3, "PBEsol": 5.5}, {"member": "P", "note": "It's at 4i (0.4963, 0, 0.7561). In r²SCAN the guest has moved 0.6 Å off the site of the O that it replaces, so it isn't a plain substitution.", "r²SCAN": 19.8, "HSE06": 17.8, "PBEsol": 19.5}, {"member": "Cl", "note": "It's at 4i (0.1647, 0, 0.6094).", "r²SCAN": 10.4, "HSE06": 9.2, "PBEsol": 10.3}, {"member": "As", "note": "It's at 4i (0.4963, 0, 0.7561).", "r²SCAN": 24.4, "HSE06": 22.0, "PBEsol": 24.4}, {"member": "Br", "note": "It's at 4i (0.1647, 0, 0.6094).", "r²SCAN": 18.2, "HSE06": 15.9, "PBEsol": 18.0}], "agreement": {"margin": 1.0, "all methods": {"on_each_member's_sign": {"agree": 7, "disagree": 0}, "on_each_pair's_order": {"agree": 20, "disagree": 0, "too_close_to_tell": 1}}, "HSE06 against r²SCAN": {"on_each_member's_sign": {"agree": 7, "disagree": 0}, "on_each_pair's_order": {"agree": 20, "disagree": 0, "too_close_to_tell": 1}, "mean_difference": -1.57, "mean_absolute_difference_as_percent_of_the_mean_size": 11.2, "mean_absolute_difference_in_changes_between_members_as_percent_of_their_mean_size": 10.5}, "PBEsol against r²SCAN": {"on_each_member's_sign": {"agree": 7, "disagree": 0}, "on_each_pair's_order": {"agree": 20, "disagree": 0, "too_close_to_tell": 1}, "mean_difference": -0.129, "mean_absolute_difference_as_percent_of_the_mean_size": 0.9, "mean_absolute_difference_in_changes_between_members_as_percent_of_their_mean_size": 1.6}}}, {"quantity": "the guest's mean stiffness against being moved alone, as a change in per cent from that of the atom that it replaces", "methods_and_checks": ["Each value is from VASP's force constants in that method, our T-matrix for one defect, and phono3py's Boltzmann equation, with our own sum over the three lowest branches. HSE06 and PBEsol take part of their force constants from r²SCAN, so the three aren't independent. Scattering by free carriers is left out, and for dopants that give them the measured added resistivity is typically four times r²SCAN's. For other impurities r²SCAN's is typically off by a factor of 1.6, either way. Both missed our pass mark of 1.5."], "members": [{"member": "H", "note": "It's at 4i (0.4963, 0, 0.7561).", "r²SCAN": -73.0, "HSE06": -73.0, "PBEsol": -73.0}, {"member": "N", "note": "It's at 4i (0.4963, 0, 0.7561). In r²SCAN the guest has moved 0.6 Å off the site of the O that it replaces, so it isn't a plain substitution.", "r²SCAN": 12.0, "HSE06": 23.0, "PBEsol": 20.0}, {"member": "F", "note": "It's at 4i (0.1647, 0, 0.6094).", "r²SCAN": -58.0, "HSE06": -59.0, "PBEsol": -58.0}, {"member": "P", "note": "It's at 4i (0.4963, 0, 0.7561). In r²SCAN the guest has moved 0.6 Å off the site of the O that it replaces, so it isn't a plain substitution.", "r²SCAN": 36.0, "HSE06": 41.0, "PBEsol": 38.0}, {"member": "Cl", "note": "It's at 4i (0.1647, 0, 0.6094).", "r²SCAN": -36.0, "HSE06": -37.0, "PBEsol": -36.0}, {"member": "As", "note": "It's at 4i (0.4963, 0, 0.7561).", "r²SCAN": 21.0, "HSE06": 27.0, "PBEsol": 23.0}, {"member": "Br", "note": "It's at 4i (0.1647, 0, 0.6094).", "r²SCAN": -27.0, "HSE06": -28.0, "PBEsol": -26.0}], "agreement": {"margin": 2.0, "all methods": {"on_each_member's_sign": {"agree": 7, "disagree": 0}, "on_each_pair's_order": {"agree": 21, "disagree": 0}}, "HSE06 against r²SCAN": {"on_each_member's_sign": {"agree": 7, "disagree": 0}, "on_each_pair's_order": {"agree": 21, "disagree": 0}, "mean_difference": 2.71, "mean_absolute_difference_as_percent_of_the_mean_size": 9.5, "mean_absolute_difference_in_changes_between_members_as_percent_of_their_mean_size": 10.5}, "PBEsol against r²SCAN": {"on_each_member's_sign": {"agree": 7, "disagree": 0}, "on_each_pair's_order": {"agree": 21, "disagree": 0}, "mean_difference": 1.86, "mean_absolute_difference_as_percent_of_the_mean_size": 4.9, "mean_absolute_difference_in_changes_between_members_as_percent_of_their_mean_size": 5.6}}}]}